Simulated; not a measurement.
{"material": "amorphous Sc₀.₉Ba₀.₁O₁.₄₅ on GaN", "family": "amorphous insulators on GaN and silicon carbide", "design": {"channel": "GaN", "host": "Sc", "guest": "Ba", "share": 0.1, "nitrogen": 0}, "what": "one cell of amorphous Sc₀.₉Ba₀.₁O₁.₄₅", "formula": "Ba4Sc38O61", "method": "Quenched from the melt with the learned potential PET-MAD, which also gave the vibrations, and relaxed with its cell in r²SCAN (our DFT code). The gap with vibrations is from one snapshot, so its difference from the gap at rest is noisy. A gap is at Γ. It passes over one filled level for every 20 anions, and up to as many empty ones that are spread over fewer than ten atoms. Our DFT code is version 0.2.0, and VASP is version 6.6.1, in our patched build r10. PET-MAD gives forces in two ways, as the gradient of its energy and by a quicker direct prediction, which needn't agree with it. This cell was quenched with the gradient, and the glasses in the method's own check against measurements with the direct forces. The optical permittivity is from r²SCAN in VASP.", "check_against_measurements": {"summary": "Barriers for holes were compared with 18 photoemission values from three groups, mostly of simple oxides on GaN. A change of insulator within one group's values was 0.63 eV off, against 1.03 eV for predicting no change, but among the metal oxides alone it was hardly better than predicting no change. Barriers for electrons failed the same check (1.6 eV off, no better than no change), and oxynitrides, the interface's own dipole and the other properties are unchecked.", "properties": {"barrier for holes": {"bar": "missed, with an error in a change of 0.63 eV, where 0.5 was allowed and predicting no change gives 1.03", "least_change_taken_as_resolved": "0.65 eV"}}, "failed": {"barrier for electrons": "an error in a change of 1.63 eV, against a bar of 0.50 and 1.60 for predicting no change"}}, "known_limit": "Against 12 measured cases on GaN and SiC, ten of this method's conduction edges were within about 0.8 eV, as often high as low. MgO's was about 3 eV too low, and that of an oxide of Al and Ti 1.5 eV too high. So a change in the barrier for electrons between insulators was no better than predicting none.", "caveats": ["By our own rule, a cell is partly crystallised if its cations' strongest Bragg peak is over half a perfect crystal's. Glassy ones have 0.15 to 0.4 of it, and some lie between.", "The hybrid's gaps of these glasses can miss those of real films by about 2 eV either way. Silica's is 9.9 eV against a measured 8.9 (Afanas'ev and Stesmans, 2000), and MgO's barriers on GaN are 2.3 eV for holes and 0.1 for electrons, against a measured 1.2 and 2.8 (Supardan and colleagues, 2019)."], "quench_ps": 13.8, "partly_crystallised": false, "density_g_cm3": 3.903, "optical_permittivity_zz": 4.092, "gap_ev": {"r2scan": 4.335, "hse06": 5.471, "dielectric_dependent_pbe0": 6.169, "dielectric_dependent_pbe0_with_vibrations": 6.021}, "cations": {"Ba": {"anions_around": 7.25, "median_bond_angstrom": 2.777}, "Sc": {"anions_around": 5.684, "median_bond_angstrom": 2.098}}, "largest_force_left_ev_angstrom": 0.043, "structure_from_learned_potential": {"lattice_angstrom": [[11.142, 0.0, 0.0], [0.0, 11.142, 0.0], [0.0, 0.0, 11.142]], "sites_fractional": [["O", 0.9857, 0.9094, 0.7152], ["O", 0.0326, 0.4452, 0.491], ["O", 0.9143, 0.2382, 0.4508], ["Sc", 0.5344, 0.1999, 0.519], ["O", 0.8948, 0.5628, 0.3292], ["O", 0.3724, 0.0268, 0.9814], ["Sc", 0.5552, 0.0058, 0.3066], ["O", 0.2175, 0.8906, 0.548], ["O", 0.4245, 0.0913, 0.4196], ["Sc", 0.7534, 0.6603, 0.9302], ["O", 0.3533, 0.5256, 0.0616], ["O", 0.058, 0.756, 0.3788], ["Sc", 0.3432, 0.2189, 0.2957], ["Ba", 0.7265, 0.8915, 0.6179], ["O", 0.7125, 0.1023, 0.2246], ["Sc", 0.8086, 0.4839, 0.1762], ["O", 0.1187, 0.6535, 0.9542], ["Sc", 0.0914, 0.5781, 0.3788], ["O", 0.5792, 0.9057, 0.1469], ["Sc", 0.3647, 0.381, 0.7439], ["Sc", 0.097, 0.2853, 0.4005], ["Sc", 0.0219, 0.5083, 0.9062], ["Sc", 0.0315, 0.8443, 0.556], ["O", 0.4862, 0.3122, 0.3684], ["O", 0.1993, 0.142, 0.3897], ["Sc", 0.2879, 0.7306, 0.6018], ["O", 0.5008, 0.3845, 0.6088], ["O", 0.4388, 0.8622, 0.3668], ["Sc", 0.6305, 0.4492, 0.7281], ["O", 0.3301, 0.7956, 0.0228], ["Sc", 0.8494, 0.4152, 0.4403], ["O", 0.4801, 0.1386, 0.2011], ["Sc", 0.7434, 0.0174, 0.0593], ["O", 0.0923, 0.1688, 0.7912], ["Sc", 0.9738, 0.2126, 0.1103], ["O", 0.3567, 0.2483, 0.8646], ["O", 0.5491, 0.6978, 0.9559], ["Sc", 0.1387, 0.4925, 0.6406], ["Ba", 0.8928, 0.2431, 0.6849], ["O", 0.7324, 0.3802, 0.3133], ["Ba", 0.3259, 0.7052, 0.2252], ["Sc", 0.836, 0.0949, 0.3694], ["Sc", 0.3838, 0.4481, 0.4579], ["Sc", 0.0657, 0.7746, 0.8148], ["O", 0.688, 0.7854, 0.3599], ["Sc", 0.2874, 0.9764, 0.4028], ["O", 0.6723, 0.5966, 0.1294], ["O", 0.2911, 0.2622, 0.1126], ["Sc", 0.4866, 0.8796, 0.9866], ["Sc", 0.2162, 0.9459, 0.0468], ["Sc", 0.1852, 0.2418, 0.9305], ["Sc", 0.7083, 0.2967, 0.9633], ["O", 0.6949, 0.476, 0.9131], ["O", 0.1069, 0.1092, 0.0221], ["O", 0.081, 0.3667, 0.005], ["O", 0.6655, 0.0892, 0.4509], ["O", 0.9004, 0.5711, 0.0406], ["O", 0.2173, 0.4809, 0.8109], ["O", 0.6166, 0.1202, 0.975], ["O", 0.6741, 0.2792, 0.7841], ["O", 0.5643, 0.3388, 0.0734], ["O", 0.9156, 0.9382, 0.4321], ["O", 0.689, 0.6451, 0.7421], ["O", 0.4703, 0.5154, 0.8211], ["O", 0.7582, 0.8352, 0.0054], ["O", 0.7707, 0.4533, 0.5975], ["Sc", 0.2954, 0.6229, 0.9188], ["O", 0.7792, 0.0559, 0.7433], ["O", 0.9101, 0.6757, 0.8344], ["Sc", 0.5341, 0.7242, 0.4303], ["Sc", 0.8637, 0.74, 0.3798], ["O", 0.0625, 0.8566, 0.0937], ["O", 0.2167, 0.938, 0.2444], ["Sc", 0.8604, 0.5966, 0.6786], ["O", 0.0461, 0.3287, 0.238], ["O", 0.8691, 0.1158, 0.9782], ["O", 0.4999, 0.1181, 0.6662], ["O", 0.3269, 0.7325, 0.7761], ["O", 0.5442, 0.9007, 0.8104], ["O", 0.4653, 0.5804, 0.3699], ["O", 0.2601, 0.367, 0.5961], ["Sc", 0.5154, 0.7175, 0.7732], ["Sc", 0.6165, 0.2693, 0.2365], ["O", 0.9532, 0.0783, 0.2306], ["O", 0.1283, 0.5814, 0.2041], ["Sc", 0.4393, 0.1873, 0.0281], ["O", 0.1465, 0.9212, 0.8793], ["Sc", 0.0123, 0.6914, 0.1137], ["O", 0.1074, 0.6922, 0.6577], ["Sc", 0.0311, 0.9202, 0.2586], ["Sc", 0.1951, 0.4125, 0.1549], ["Sc", 0.6194, 0.0941, 0.7931], ["Ba", 0.3059, 0.027, 0.738], ["O", 0.2541, 0.3856, 0.3332], ["O", 0.8243, 0.3248, 0.0943], ["O", 0.8788, 0.7909, 0.2099], ["O", 0.2438, 0.5883, 0.495], ["Sc", 0.6993, 0.7709, 0.1676], ["O", 0.9806, 0.4642, 0.7381], ["O", 0.8804, 0.7234, 0.5584], ["Sc", 0.0046, 0.0371, 0.8695], ["Sc", 0.5329, 0.519, 0.0109], ["O", 0.4774, 0.7333, 0.5953]]}, "structure_after_r2scan": {"lattice_angstrom": [[11.045, 0.201, 0.033], [0.201, 10.849, 0.041], [0.033, 0.041, 11.485]], "sites_fractional": [["O", 0.9984, 0.9203, 0.7155], ["O", 0.033, 0.443, 0.4903], ["O", 0.9142, 0.2379, 0.4542], ["Sc", 0.5289, 0.1977, 0.5143], ["O", 0.892, 0.5648, 0.3368], ["O", 0.369, 0.0287, 0.99], ["Sc", 0.5579, 1.0, 0.3043], ["O", 0.2165, 0.8929, 0.5453], ["O", 0.4232, 0.0894, 0.4149], ["Sc", 0.7556, 0.6594, 0.9281], ["O", 0.3561, 0.5227, 0.0568], ["O", 0.0576, 0.7553, 0.3893], ["Sc", 0.3429, 0.2233, 0.2935], ["Ba", 0.7024, 0.9024, 0.6051], ["O", 0.7152, 0.0956, 0.2221], ["Sc", 0.823, 0.4786, 0.1826], ["O", 0.1187, 0.655, 0.9514], ["Sc", 0.0965, 0.5737, 0.3758], ["O", 0.5783, 0.8998, 0.1472], ["Sc", 0.3692, 0.3785, 0.7448], ["Sc", 0.0849, 0.2836, 0.3873], ["Sc", 0.0231, 0.5095, 0.8985], ["Sc", 0.0277, 0.8484, 0.5576], ["O", 0.4831, 0.3149, 0.3672], ["O", 0.1977, 0.1424, 0.3757], ["Sc", 0.2866, 0.7287, 0.6007], ["O", 0.5039, 0.3866, 0.6091], ["O", 0.4385, 0.8573, 0.365], ["Sc", 0.6323, 0.4497, 0.7294], ["O", 0.334, 0.7902, 0.0201], ["Sc", 0.8448, 0.4196, 0.4452], ["O", 0.4831, 0.1401, 0.2026], ["Sc", 0.7461, 0.0122, 0.0613], ["O", 0.0965, 0.1736, 0.7987], ["Sc", 0.9755, 0.2151, 0.11], ["O", 0.3655, 0.2465, 0.868], ["O", 0.5572, 0.6972, 0.9513], ["Sc", 0.1363, 0.4864, 0.6375], ["Ba", 0.8936, 0.2334, 0.6824], ["O", 0.7379, 0.3736, 0.3158], ["Ba", 0.338, 0.6975, 0.2214], ["Sc", 0.8352, 0.1008, 0.3661], ["Sc", 0.3817, 0.4467, 0.463], ["Sc", 0.0723, 0.775, 0.8076], ["O", 0.6848, 0.7922, 0.3572], ["Sc", 0.2866, 0.9725, 0.3996], ["O", 0.6718, 0.5875, 0.1348], ["O", 0.289, 0.2653, 0.1155], ["Sc", 0.4894, 0.8794, 0.9889], ["Sc", 0.216, 0.9433, 0.0503], ["Sc", 0.1905, 0.2442, 0.9317], ["Sc", 0.7147, 0.2876, 0.9632], ["O", 0.6999, 0.473, 0.9122], ["O", 0.1088, 0.1121, 0.0219], ["O", 0.08, 0.3701, 0.0066], ["O", 0.6638, 0.0914, 0.4437], ["O", 0.8995, 0.5715, 0.0387], ["O", 0.2151, 0.4774, 0.8091], ["O", 0.6163, 0.1113, 0.9753], ["O", 0.672, 0.2772, 0.7888], ["O", 0.567, 0.3344, 0.0706], ["O", 0.9127, 0.943, 0.4313], ["O", 0.6883, 0.6468, 0.7442], ["O", 0.4693, 0.5182, 0.8209], ["O", 0.764, 0.8295, 0.0121], ["O", 0.7706, 0.4549, 0.6013], ["Sc", 0.2972, 0.6211, 0.9172], ["O", 0.7696, 0.0479, 0.7413], ["O", 0.9139, 0.6766, 0.8315], ["Sc", 0.5369, 0.7222, 0.4361], ["Sc", 0.8646, 0.7461, 0.3843], ["O", 0.0531, 0.8713, 0.0933], ["O", 0.2181, 0.9256, 0.244], ["Sc", 0.8594, 0.6013, 0.6789], ["O", 0.0297, 0.3472, 0.2327], ["O", 0.8662, 0.1211, 0.9786], ["O", 0.5027, 0.1109, 0.6588], ["O", 0.3175, 0.7355, 0.7733], ["O", 0.5338, 0.9037, 0.8137], ["O", 0.4676, 0.579, 0.3792], ["O", 0.2675, 0.3613, 0.5995], ["Sc", 0.512, 0.7199, 0.7737], ["Sc", 0.6199, 0.2712, 0.2339], ["O", 0.9625, 0.0887, 0.2374], ["O", 0.126, 0.5955, 0.2015], ["Sc", 0.4415, 0.1888, 0.0329], ["O", 0.1486, 0.9172, 0.8864], ["Sc", 0.0104, 0.699, 0.1006], ["O", 0.1037, 0.6896, 0.6535], ["Sc", 0.0332, 0.9173, 0.2608], ["Sc", 0.1876, 0.4197, 0.1516], ["Sc", 0.6124, 0.0958, 0.7951], ["Ba", 0.3083, 0.017, 0.7421], ["O", 0.2419, 0.3952, 0.3305], ["O", 0.8167, 0.3201, 0.1007], ["O", 0.8821, 0.7913, 0.2153], ["O", 0.2436, 0.5853, 0.4973], ["Sc", 0.7041, 0.7632, 0.1722], ["O", 0.9798, 0.459, 0.7364], ["O", 0.8718, 0.7321, 0.5603], ["Sc", 0.0103, 0.0401, 0.8763], ["Sc", 0.5397, 0.5166, 0.0099], ["O", 0.4769, 0.7397, 0.598]]}, "run_times": ["r²SCAN and HSE06 on the channel's crystal in our DFT code (4 atoms): 11 s on 16 vCPUs (Intel Xeon).", "melt and quench of the insulator on the channel with PET-MAD, 10 runs (287 atoms): 832 to 2,219 s each on 16 vCPUs (AMD EPYC, Intel Xeon).", "r²SCAN relaxation of the stack in our DFT code, 10 runs (377 atoms): 445 to 1,213 s each on 16 vCPUs (AMD EPYC, Intel Xeon).", "melt, quench and vibrations of the glass with PET-MAD, on its energy's gradient, 6 runs (103 atoms): 3,689 to 4,053 s each on 4 vCPUs (AMD EPYC).", "r²SCAN relaxation of the glass in our DFT code, 6 runs (103 atoms): 90 to 482 s each on 16 vCPUs (AMD EPYC, Intel Xeon).", "levels of the glass in our DFT code, once with HSE06 and twice with dielectric-dependent PBE0, 6 runs (103 atoms): 260 to 535 s each on 16 vCPUs (AMD EPYC, Intel Xeon)."]}